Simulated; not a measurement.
{"fragment": "CH3C(C)NH", "formula": "C3H4N", "face": "Pt(111)", "about": "Part of a network of reactions for the thermal atomic layer deposition of Pt on itself. The slab was cut from the crystal at rev-vdW-DF2's lattice (a = 3.954 Å), and is 6.8 Å thick, with its lowest 50% of atoms held. In rev-vdW-DF2's tests of this slab with Cl, CO and an adatom, a finer k-mesh than the energies' moved an energy of adsorption by up to 0.02 eV (1.5%), a wider cell (where the site was the same) by 0.03 eV (1.7%), and more held layers by 0.04 eV (2.7%), where the percentages are of those energies' mean size.", "method": "Plane-wave PAW DFT. rev-vdW-DF2 made the structures and vibrations, from starts that learned potentials proposed, and r²SCAN+rVV10, optB88-vdW and RPBE are single points on those structures. optB88-vdW is close kin to rev-vdW-DF2, so their agreement shows little, and RPBE has no dispersion, so it binds large fragments too weakly. A star marks what is adsorbed. Each fragment is alone in its cell on a clean face, where a film that grows is crowded and rough. Energies are electronic, with no zero-point energy unless they say so. The slab is Pt76, with its lowest 38 atoms held, in a cell of 1.29 nm² by 25 Å, with a dipole correction. Its k-mesh is 2×2 shifted for structures and 3×3 shifted for energies, which are extrapolated from a Gaussian smearing of 0.2 eV. Each energy had a search for lower electronic states. rev-vdW-DF2's also tested for a magnet, and the other methods have spin only where it found one. Free molecules and solids were relaxed in rev-vdW-DF2 too, in cells and meshes of their own, and each method has one cutoff for them and the slab. Atoms count as bonded within 1.22 times the sum of their covalent radii plus 0.1 Å, and hollows of different stacking aren't told apart. Wavenumbers are with the slab held still, so by the reduced mass the stretch of a bond to one of its atoms is too low, by up to about half where that atom is much the lighter.", "search": "The learned potential PET-MAD relaxed 112 starts, which were made by docking it at random sites. It then tried 64 changes to the lowest. Another learned potential relaxed 144 more starts. DFT relaxed 5 of the proposed structures.", "known_errors": ["Against 9 binding energies of H, O and small molecules on Ru, Rh and Ir, derived from measurements, the mean absolute error was 0.33 eV (29% of the mean size) in rev-vdW-DF2, 0.49 (43%) in r²SCAN+rVV10, 0.33 (29%) in optB88-vdW and 0.29 (25%) in RPBE. In rev-vdW-DF2, all of them were too strong. RPBE's error is mostly that of NH₃ and two alkanes, which it binds too weakly or not at all. In rev-vdW-DF2, 7 differences between them of over 0.2 eV (0.61 on average) were 25% off, and 100% had the right sign. So rev-vdW-DF2 missed our pass mark (0.2 eV and 25%, with differences under 50% off and 85% right in sign). Trends between faces are barely tested. No measured case had a halogen, a precursor or a large ligand, or was on Mo or a compound.", "A random 75 early fragments were searched again, about three times as hard and from another seed. In rev-vdW-DF2 that found a state over 0.1 eV lower (3% of a mean formation energy) in 6 of them, by at most 0.8 eV. The larger ones among them had had about 50 to 65 starts on PET-MAD, where later ones have 112."], "first_starts_that_became_something_else_on_PET-MAD": {"CH3CCNH*": 1, "cyclo[C(CH3)CNH]*": 1}, "formation_energy_eV": {"reaction": "3 CH4(g) + NH3(g) → CH3C(C)NH* + 5.5 H2(g)", "rev-vdW-DF2": 2.92, "r²SCAN+rVV10": 3.14, "optB88-vdW": 2.95, "RPBE": 4.29, "range": "1.37 eV, 41% of their mean size (0.22 eV without RPBE)", "signs": "agree"}, "in_rev-vdW-DF2": {"bonded": "C to 3 Pt; N to 1 Pt", "bonds_to_the_slab_Å": {"C1–Pt(s)": [2.0, 2.0, 2.03], "N7–Pt(s)": [2.07]}, "own_bonds_Å": {"C1–C2": 1.47, "C2–C3": 1.49, "C3–H4": 1.1, "C3–H5": 1.1, "C3–H6": 1.1, "C2–N7": 1.31, "N7–H8": 1.02}, "bader_charge_e": -0.11, "bader_charges_e": {"C1": -0.25, "C2": 0.61, "C3": 0.03, "H4": 0.06, "H5": 0.06, "H6": 0.02, "N7": -1.03, "H8": 0.4}, "work_function_eV": {"clean": 5.95, "with_it": 4.84}, "d_band_centre_of_the_bonded_atoms_when_clean_eV": -2.18, "largest_move_of_a_slab_atom_Å": 0.3, "wavenumbers_cm-1": "47 130 159 208 293 321 444 558 572 650 654 904 968 1003 1137 1312 1352 1407 1410 1477 2945 3005 3036 3413", "poses_and_their_eV_above_it_on_the_structures_mesh": [["C to 3 Pt; N to 1 Pt", 0.0], ["C to 3 Pt; N to 1 Pt", 0.02], ["C to 3 Pt; N to 1 Pt", 0.11], ["C to 3 Pt", 0.21]], "structure_Å": "C1 0.00 0.00 1.11; C2 0.33 0.79 2.31; C3 0.08 0.24 3.68; H4 -1.00 0.01 3.78; H5 0.62 -0.70 3.80; H6 0.38 0.95 4.46; N7 0.85 1.97 2.09; H8 1.08 2.53 2.91; Pt(s) -0.74 -1.71 0.30; Pt(s) -1.22 1.09 -0.03; Pt(s) 1.63 -0.14 -0.03; Pt(s) 1.16 2.69 0.17"}, "run_times": ["a search for a fragment's poses with the learned potential PET-MAD (84 atoms): 558 s on 16 vCPUs (AMD EPYC).", "relaxations with a learned potential, and not DFT (84 atoms): 24 s on one shared H100.", "rev-vdW-DF2 relaxation of a slab, 6 runs (76 to 84 atoms): 85 to 512 s each on 16 vCPUs (AMD EPYC, Intel Xeon).", "rev-vdW-DF2 single point on a slab, with a search for lower electronic states, 3 runs (76 to 84 atoms): 26 to 482 s each on 16 vCPUs (AMD EPYC).", "r²SCAN+rVV10 single point on a slab, with a search for lower electronic states, 2 runs (76 to 84 atoms): 201 to 355 s each on 16 vCPUs (AMD EPYC).", "optB88-vdW single point on a slab, with a search for lower electronic states, 2 runs (76 to 84 atoms): 106 to 131 s each on 16 vCPUs (AMD EPYC, Intel Xeon).", "RPBE single point on a slab, with a search for lower electronic states, 2 runs (76 to 84 atoms): 49 to 88 s each on 16 vCPUs (AMD EPYC, Intel Xeon).", "rev-vdW-DF2 force constants of an adsorbate by finite differences in the DFT code, 2 runs (84 atoms): 1,019 to 1,074 s each on 16 vCPUs (Intel Xeon)."]}